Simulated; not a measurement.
{"formula": "ZrCoSb", "space_group": "F-43m", "property": "relaxed structure and ground state", "method": {"name": "r²SCAN0", "program": "dft", "in_general": "The crystal is relaxed with density functional theory in a plane-wave PAW code, using r²SCAN0, a hybrid of r²SCAN with a quarter of exact exchange, with spin. DFT starts from a learned potential's guess (PET-MAD or PET-OMat) where that lies near the starting structure, and from the starting structure too where the guess goes far. A few collinear magnetic orders are tried wherever a moment survives, and the relaxation keeps the starting symmetry unless such an order lowers it. All this is at 0 K, for perfectly ordered crystals, without zero-point energy, spin–orbit coupling, a Hubbard U or long-range dispersion forces. Here r²SCAN relaxes each crystal first and searches its magnetic orders. r²SCAN0 then relaxes it again on a coarser k-mesh, and its energy is corrected to the usual mesh by the change that r²SCAN shows between the two. In HSE06, where we tested it, that leaves an error of about 2 meV per atom in an insulator, and up to 20 in a metal. Where both functionals give a crystal no moments and a gap of over 0.15 eV, and r²SCAN shows that the coarser mesh displaces its structure, that is corrected in the same way.", "caveats": ["The hcp Co that was compared keeps the crystal's symmetry. In our tests in HSE06, a state of its d orbitals with lower symmetry lay up to 0.11 eV per atom below that, though still above fcc Co."]}, "notes": ["The hcp Co that was compared keeps the crystal's symmetry. In our tests in HSE06, a state of its d orbitals with lower symmetry lay up to 0.11 eV per atom below that, though still above fcc Co."], "structure": {"cell": {"a": 6.014}, "sites": [["Zr", "4a", 0, 0, 0], ["Co", "4c", 0.25, 0.25, 0.25], ["Sb", "4b", 0.5, 0.5, 0.5]], "relaxed_in": "r²SCAN0", "starting_structure": "a calculated one from the Open Quantum Materials Database", "before_relaxation": {"space_group": "F-43m", "cell": {"a": 6.069}, "sites": [["Zr", "4a", 0, 0, 0], ["Co", "4c", 0.25, 0.25, 0.25], ["Sb", "4b", 0.5, 0.5, 0.5]]}}, "values": {"volume_Å3_per_atom": 18.12, "density_g_per_cm3": 8.3, "formation_energy_eV_per_atom": -0.632, "band_gap_eV": 2.37, "least_direct_gap_eV": 3.41, "magnetic_order": "none"}, "notes_on_the_results": {"notes": ["Relaxed ZrCoSb: space group F-43m, 3 atoms in the primitive cell, 18.12 Å³ per atom, 8.30 g/cm³", "Neighbours: Zr has 4 Co at 2.60 Å and 6 Sb at 3.01 Å. Co has 4 Zr at 2.60 Å and 4 Sb at 2.60 Å. Sb has 4 Co at 2.60 Å and 6 Zr at 3.01 Å.", "Formation energy: −0.632 eV per atom, from ω-Zr (space group P6/mmm; r²SCAN0 puts this form 18 meV per atom lower than hcp Zr), hcp Co (space group P6_3/mmc, antiferromagnetic in the lowest state that our search found in r²SCAN0, unlike the real metal) and rhombohedral Sb (space group R-3m).", "Magnetism: no moments. No lower state with moments came from a search in r²SCAN, or from a start with high spins in r²SCAN0.", "r²SCAN had relaxed the crystal to 18.59 Å³ per atom.", "Band gap (r²SCAN0): 2.37 eV, indirect, from Γ to X. The least direct gap is 3.41 eV, at a point near k = (0.29, 0, 0). On this structure r²SCAN's gap is 1.24 eV, from L to X, and its least direct gap is 2.00 eV. Here k is in the reciprocal axes of the conventional cell."]}, "run_times": {"this_calculation": ["The learned potential PET-OMat, first guess at the structure, which DFT may not use (3 atoms): 7 s on 4 vCPUs (Intel Xeon).", "r²SCAN single point, 6 runs (3 atoms): from 3 s (5×5×5 k-mesh) to 5 s (864 k-points) on 4 vCPUs (Intel Xeon), summing to 25 s.", "r²SCAN relaxation (3 atoms, 6×6×6 k-mesh, 2 steps): 4 s on 4 vCPUs (Intel Xeon).", "r²SCAN0 single point, 2 runs (3 atoms, 5×5×5 k-mesh): 6 s and 15 s (spin-polarised) on 16 vCPUs (AMD EPYC).", "r²SCAN0 single point (3 atoms, 5×5×5 k-mesh, spin-polarised): 25 s on 16 vCPUs (Intel Xeon).", "r²SCAN0 relaxation, 3 runs (3 atoms, 5×5×5 k-mesh): from 16 s (4 steps) to 34 s (spin-polarised, 4 steps) on 16 vCPUs, summing to 74 s.", "r²SCAN single point with band energies, 4 runs (3 atoms, 6×6×6 k-mesh): from 3 s to 5 s (both of those: bands at 19 k-points) on 4 vCPUs, summing to 18 s.", "r²SCAN0 single point with band energies, 2 runs (3 atoms, 7×7×7 k-mesh): 15 s (bands at 1 k-point) and 17 s (bands at 4 k-points) on 16 vCPUs (AMD EPYC).", "Together these used 44 vCPU-minutes."]}}